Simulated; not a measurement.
{"formula": "Y3Mg9Pd2", "space_group": "Immm", "property": "optical response and colour of a metal", "method": {"name": "r²SCAN", "program": "dft", "known_error": "In our tests on 21 metals, its reflectance near 633 nm missed the measured one by 4 percentage points in the median, but by 19 to 28 in copper, TiN and AuAl₂, and in an earlier test by 38 in VN."}, "notes": ["The spectrum is that of independent particles, without local fields or spin–orbit coupling. The free electrons' damping isn't calculated, but taken as 0.1 eV. The transitions between bands are smeared by 0.1 eV, and their lifetimes, which would smooth peaks and dips, are left out.", "A reflectance is a flat surface's at normal incidence, and the colour is that of its mirror reflection in daylight. They and ε are means over polarisations. The film is free-standing and has that mean ε, and the sunlight is AM1.5G. The sphere is far smaller than the wavelength, and a value for a range is a mean over photon energy.", "The lowest plasmon is taken as the first energy at which ε₁ rises through zero with an ε₂ under 2, or under 5 if that zero is sharp. The strongest peak of energy loss can lie far higher. Over 8 eV ε₁ often grazes zero, so the plasmon can be many eV wide, and another zero could have counted. Its energy hasn't been tested against measurement."], "values": {"unscreened_plasma_energy_of_free_electrons_eV": 3.49, "least_unscreened_plasma_energy_over_polarisations_eV": 3.35, "polarisation_of_plasmon_and_onset": "none, as they are those of the mean ε", "lowest_plasmon_eV": 11.46, "interband_onset_eV": null, "reflectance_percent": {"450 nm": 55, "550 nm": 57, "633 nm": 66, "650 nm": 67}, "permittivity_at_633_nm": {"ε1": -9.8, "ε2": 11}, "interband_ε2": {"0.5 eV": 92, "0.75 eV": 61, "1 eV": 38, "1.25 eV": 24, "1.5 eV": 16, "2 eV": 10, "3 eV": 8.1, "5 eV": 5.0}, "plasmonic_quality_−ε1/ε2_at_633_nm": 0.88, "colour_CIELAB": {"L*": 81, "a*": 5, "b*": 3, "C*": 6}, "sunlight_absorbed_by_an_opaque_piece_percent": 32, "daylight_through_a_10_nm_film_percent": 39, "width_of_hyperbolic_range_eV": 0.0, "absorption_of_a_small_sphere_in_water_um2_per_um3": {"400 to 700 nm": 25, "700 to 1350 nm": 5.0}, "mean_interband_ε2_from_800_to_2500_nm": 42}, "structure": {"cell": {"a": 4.908, "b": 10.754, "c": 12.173}, "sites": [["Y", "2a", 0, 0, 0], ["Y", "4i", 0, 0, 0.2998], ["Mg", "2d", 0.5, 0, 0.5], ["Mg", "8l", 0, 0.278, 0.1308], ["Mg", "8l", 0, 0.3626, 0.3686], ["Pd", "4h", 0, 0.1525, 0.5]], "relaxed_in": "r²SCAN", "starting_structure": "a calculated one from the Alexandria database"}, "ground_state": {"method": "r²SCAN", "program": "dft", "energy_above_hull_meV_per_atom": 94, "magnetic_order": "none"}, "notes_on_the_results": {"notes": ["The free electrons' plasma energy is 3.49 eV (3.4 along a, 3.7 along b and 3.4 along c). With the transitions between bands, the lowest plasmon lies at 11.46 eV, where the mean ε₁ rises through zero and ε₂, with the free electrons' part, is 0.38.", "The mean ε₂ of the transitions between bands is already over 1 at 0.3 eV, the lowest energy that is looked at, so no onset is given. A clear window, in which it stays under 1 just above the plasmon, is looked for only where the plasmon lies under 5 eV.", "At 633 nm, by axis, ε is −4.2 + 13i along a, −12 + 10i along b and −14 + 10i along c. Depending on the polarisation, it reflects 54% along a, 71% along b and 75% along c, a contrast of 21 points.", "The absorption of a small sphere of it in water has no strong, clear peak between 0.5 and 5 eV, but rises to 105 μm² per μm³ by 5 eV. The sphere's plasmon needs ε₁ near −3.5 and a small ε₂.", "From 2.23 eV to 2.43 eV, ε₁ is negative for one polarisation and positive for another. But to count as hyperbolic it has to be larger in size than ε₂ in both, and no such range is 0.05 eV wide. Within that stretch it comes nearest at 2.32 eV, where ε is 1.2 + 12i along a, −5.7 + 8.6i along b and −8.1 + 8.6i along c."]}, "run_times": {"this_property": ["r²SCAN single point with independent-particle optics (14 atoms, 192 k-points, 197 bands, k·p interpolation between the k-points): 3.0 min on 4 vCPUs (AMD EPYC)."]}}